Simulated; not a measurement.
{"formula": "Na3MoN3", "space_group": "Cc", "property": "spontaneous polarisation and its reversal", "method": {"name": "r²SCAN, by the Berry phase along a path from a relaxed non-polar structure, at 0 K", "program": "The DFT code, with our own scripts for that structure, the path, the branch and the barrier", "known_error": "In our tests on 22 ferroelectric phases, the polarisation at 0 K was typically 28% from the one measured at finite temperature and usually too high, by half or more in all five with barriers under 5 meV per atom. At worst it was 6.6 times the measured one in SrBi₂Ta₂O₉ and 3.5 times in Sn₂P₂S₆, or 1.9 and 2.3 times other published values, which we took up only after seeing those misses. No measurement tests the barrier or the field."}, "notes": ["The polarisation is the change from the reference, a non-polar structure halfway to the reversed crystal, on the one branch that the Berry phase follows over 7 points of a path from there to the crystal, which are interpolated and not relaxed. It is the charge that this route carries, and one that moves other atoms, or turns whole molecules, can give another size or the opposite sign.", "The components add as vectors along the cell's oblique axes, and so aren't projections.", "The reference was relaxed with its symmetry held, and is given with its own axes, origin and order of sites.", "The ideal field comes from the path's steepest slope of the energy against the polarisation, with the whole crystal turning over at once. Real crystals switch at far lower fields, by moving the walls between domains, if they don't break down first.", "The search went on to far references, which take a large shear, or a shift of over 1.2 Å for some atom or 0.56 Å as a root mean square.", "Of four far references that were found, DFT was given only the nearest two.", "References were sought only in the crystal's primitive cell. An antipolar order that needs a larger cell wasn't tried, and could lie far lower, even below the crystal.", "The remaining notes are on the crystal's structure and ground state.", "The gap in r²SCAN is typically 20 to 30% too narrow, by our tests."], "caution": "Some of these results are doubtful; see the notes after them.", "structure": {"cell": {"a": 13.651, "b": 10.923, "c": 6.331, "beta": 116.82}, "sites": [["Na", "4a", 0, 0.0166, 0], ["Na", "4a", 0.0179, 0.4788, 0.432], ["Na", "4a", 0.1467, 0.2359, 0.5335], ["Na", "4a", 0.2569, 0.4788, 0.259], ["Na", "4a", 0.2661, 0.036, 0.9712], ["Na", "4a", 0.3858, 0.2897, 0.0401], ["Mo", "4a", 0.1285, 0.2599, 0.9912], ["Mo", "4a", 0.381, 0.2377, 0.5653], ["N", "4a", 0.0292, 0.3037, 0.1198], ["N", "4a", 0.0817, 0.13, 0.7957], ["N", "4a", 0.1381, 0.389, 0.8252], ["N", "4a", 0.2746, 0.2226, 0.2387], ["N", "4a", 0.3441, 0.1342, 0.7401], ["N", "4a", 0.3769, 0.3924, 0.6617]], "relaxed_in": "r²SCAN", "starting_structure": "a calculated one from the Materials Project"}, "values": {"spontaneous_polarisation_μC_per_cm2": 8.9, "switching_barrier_upper_bound_meV_per_atom": 10.8, "polar_well_depth_upper_bound_meV_per_atom": 8.5, "ideal_switching_field_upper_bound_MV_per_cm": 46.6, "its_components_along_the_axes_μC_per_cm2": {"a": 9.8, "c": 5.5}, "quanta_between_branches_μC_per_cm2": {"a": 51.9, "c": 24.1}, "shifts_along_the_polarisation_Å": {"Na1": -0.01, "Na2": 0.14, "Na3": 0.29, "Na4": 0.08, "Na5": 0.35, "Na6": 0.12, "Mo1": 0.06, "Mo2": 0.08, "N1": 0.42, "N2": -0.49, "N3": 0.17, "N4": 0.26, "N5": -0.33, "N6": -0.02}, "reference_band_gap_eV": 1.44, "reference_energy_above_the_crystal_meV_per_atom": 8.5, "reference_structure": {"space_group": "Cmcm", "cell": {"a": 10.698, "b": 6.352, "c": 6.366}, "sites": [["Na", "4c", 0, 0.3455, 0.25], ["Na", "8e", 0.2343, 0, 0], ["Mo", "4c", 0, 0.8276, 0.25], ["N", "4a", 0, 0, 0], ["N", "8g", 0.1381, 0.6669, 0.25]]}}, "ground_state": {"method": "r²SCAN", "program": "dft", "energy_above_hull_meV_per_atom": 0, "magnetic_order": "none"}, "notes_on_the_results": {"notes": ["Those differ slightly, which adds to the error of any difference between the runs, and can by itself fail a check.", "The shifts of the crystal's sites run from the reference to the crystal, and are measured from the mean of the N atoms. The largest shift in any direction is 1.30 Å, of Na.", "The path has a hump, 47% of the way from the crystal to the reference. It may be far smaller or absent on a better path, and another route could be easier. Without the hump, the barrier would be the reference's own height.", "The path has a gap at every point that was calculated.", "Another reference, in space group C2/c, lies 17.0 meV per atom above the crystal. Its unrelaxed path's barrier is 17.0 meV per atom. By that route the polarisation would be 15.8 μC/cm² along [0.26 0 1], since other atoms end in other places, and so more or less charge is carried across the crystal.", "Another reference, in space group C2/c, lies 17.0 meV per atom above the crystal. Its unrelaxed path's barrier is 17.0 meV per atom. By that route the polarisation would be 14.0 μC/cm² along [0.7 0 −1], since other atoms end in other places, and so more or less charge is carried across the crystal.", "Another reference, in space group C2/c, lies 23.7 meV per atom above the crystal. Its unrelaxed path's barrier is 399 meV per atom. By that route the polarisation would be 85.6 μC/cm² along [−1 0 0.94], since other atoms end in other places, and so more or less charge is carried across the crystal.", "A far one, in space group C2/c, lies 155 meV per atom above the crystal. It gives no polarisation, since on the way to it the gap closes, or falls under 0.15 eV, in r²SCAN (whose gaps are usually too narrow)."]}, "run_times": {"this_property": ["r²SCAN relaxation, 11 runs (28 atoms): from 9 s (24 k-points, 8 steps) to 36 s (24 k-points, 20 steps) on 16 vCPUs (AMD EPYC), summing to 3.1 min.", "r²SCAN single point, 5 runs (28 atoms): from 14 s (120 k-points) to 15 s (96 k-points) on 16 vCPUs (AMD EPYC), summing to 73 s.", "r²SCAN single point (14 atoms, 180 k-points): 15 s on 4 vCPUs (AMD EPYC).", "r²SCAN single point with band energies, 9 runs: from 8 s (14 atoms, 48 k-points, bands at 70 k-points) to 19 s (28 atoms, 24 k-points, bands at 80 k-points) on 16 vCPUs (AMD EPYC), summing to 2.1 min.", "r²SCAN single point with band energies, 4 runs: from 7 s (14 atoms, 48 k-points, bands at 7 k-points) to 17 s (28 atoms, 24 k-points, bands at 5 k-points) on 4 vCPUs (AMD EPYC), summing to 54 s.", "r²SCAN single point with Berry-phase polarisation, 36 runs (28 atoms, 96 k-points): 16 to 28 s each on 16 vCPUs, summing to 13 min.", "The learned potential PET-OMat, screening of polarisation-switching paths (28 atoms, 4 paths): 45 s on 4 vCPUs (AMD EPYC).", "r²SCAN single point with Berry-phase polarisation (28 atoms, 96 k-points): 87 s on 16 vCPUs (AMD EPYC).", "r²SCAN single point with Berry-phase polarisation, stopped by an error, 2 runs (28 atoms, 96 k-points): 43 to 56 s each on 16 vCPUs (AMD EPYC).", "Together these used 6.1 vCPU-hours."]}}